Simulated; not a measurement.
{"formula": "Ti4O5", "space_group": "I4/m", "property": "band gap", "method": {"name": "HSE06, without phonons or spin–orbit coupling", "program": "dft", "known_error": "In our tests on seven magnetic oxides of Ti or V, HSE06's gap was 0.9 to 2.2 eV wider than the measured one."}, "notes": ["HSE06 can hold up moments and open a false gap in a compound that is really a metal, as many with one d electron or a mixed valence are.", "Coordinates of k are in the reciprocal axes of the conventional cell.", "The remaining notes are on the crystal's structure and ground state.", "r²SCAN+U can choose the wrong magnetic order, or give one to a crystal that really has none.", "A U can give moments to a compound with one d electron that really has none, as it does the metal SrVO₃, and VO₂, whose ions really pair."], "caution": "Some of these results are doubtful; see the notes after them.", "structure": {"cell": {"a": 6.704, "c": 4.228}, "sites": [["Ti", "8h", 0.1055, 0.2852, 0], ["O", "2a", 0, 0, 0], ["O", "8h", 0.187, 0.59, 0]], "relaxed_in": "r²SCAN+U (U = 1.4 eV on Ti)", "starting_structure": "a calculated one from the Materials Project"}, "values": {"band_gap_eV": 1.08, "gap_type": "indirect", "valence_top_at": "zone-boundary point k = (0.5, 0, 0.5)", "conduction_bottom_at": "zone-boundary point k = (1, 0, 0)", "least_direct_gap_eV": 1.53, "least_direct_gap_at": "zone-boundary point k = (0.5, 0.5, 0)", "sizes_of_the_largest_moments_within_atomic_spheres_μB": {"Ti": 0.85}}, "ground_state": {"method": "r²SCAN+U", "program": "dft", "energy_above_hull_meV_per_atom": 10, "band_gap_eV": 0.57, "magnetic_order": "antiferromagnetic"}, "notes_on_the_results": {"notes": ["HSE06's state is the lower of two that were found with the d or f orbitals filled differently, by 14 meV per atom.", "The remaining notes are on the crystal's structure and ground state.", "The lowest calculated mixture of competing phases rests on the fitted energy of Ti, with which that metal's compounds are usually off by 0.1 eV for each of its atoms, and seldom by over 0.3. Alloys and other metal-rich compounds of Ti are left out in r²SCAN+U, and one of them might lower the mixture.", "In its magnetic order, a distortion strains the crystal by up to 1.7% and shifts atoms by up to 0.03 Å, which is averaged out in the structure that is given."]}, "run_times": {"this_property": ["HSE06 single point with band energies, 2 runs (9 atoms, 75 k-points, bands at 9 k-points, spin-polarised): 2.0 to 3.0 min each on 16 vCPUs.", "PBEsol+U single point, 2 runs (9 atoms, 36 k-points, spin-polarised): 5 to 10 s each on 4 vCPUs (AMD EPYC).", "PBEsol+U search for the lowest filling of the orbitals (9 atoms, 36 k-points, spin-polarised, light settings): 22 s on 4 vCPUs (AMD EPYC).", "Together these used 83 vCPU-minutes."]}}